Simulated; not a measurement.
{"material": "Yb on O-terminated diamond(111)", "family": "contacts to diamond", "design": {"semiconductor": "diamond", "face": "(111)", "contact": "Yb", "termination": "O"}, "name": "Yb on O-terminated diamond(111)", "semiconductor": "diamond", "semiconductor_face": "(111)", "contact": "Yb", "contact_structure": "fcc", "contact_space_group": "Fm-3m", "spin": "none, so any magnetic order is left out", "terminating_element": "O", "segregated_element": null, "method": "Periodic cells of alternating semiconductor and contact, each with two interfaces and its own orientation of the contact, which takes the strain. The learned potential PET-MAD chose each cell's endings and arrangement. The DFT code then relaxed all but the semiconductor's middle in r²SCAN (PAW, 480 eV). A barrier joins r²SCAN's Fermi level to the bulk's HSE06 band edges through the electrostatic potential in that middle, with spin–orbit coupling in the valence edge. It and the interface energy are means of the cell's two interfaces. The interface energy is against the bulk semiconductor and the strained contact, whose strain energy is the learned potential's, at the chemical potentials given, which are in the middle of any range that is left free, and against the pure element for any added atoms. That with no reservoir has each cell at the potentials that favour it least, of those that the two crystals allow. A relaxation has settled once its forces are under 0.12 eV/Å and the next step promises under 0.03 eV, or once they are under 0.35 eV/Å and two steps have gained under 0.03 eV.", "check_against_measurements": {"summary": "This method failed its comparison with measurements on such contacts. Against published hole barriers of 38 contacts on bare or terminated diamond, it was 0.62 eV off (root mean square), and 0.31 eV too high on average. The difference between two contacts or terminations was 0.66 eV off, which ties with the 0.67 eV of predicting none. Compounds and interface energies are unchecked. That comparison came before terminated faces were made to keep their order, and a rerun of most of those cases was no better. The calculated gap is 5.30 eV, against a measured 5.47 (as quoted by Baumann and Nemanich, Journal of Applied Physics 83, 2072, 1998). So these values are this method's, and aren't known to be a real contact's.", "properties": {}}, "electron_barrier_eV": 4.16, "hole_barrier_eV": 1.14, "hse06_band_gap_eV": 5.3, "values_are": "means over the cells", "cells_without_a_result": 0, "barrier_standard_error_eV": 0.3, "barrier_standard_error_is": "from the 0.52 eV by which such a contact's cells usually scatter", "chemical_potentials_against_the_elements_eV": {"C": 0.0, "Yb": 0.0}, "cells": [{"contact_face": "(111)", "contact_strains_percent": [2.7, 2.7], "area_angstrom2": 49.4, "formula": "C198O18Yb20", "electron_barrier_eV": 4.16, "hole_barrier_eV": 1.13, "k_mesh": [4, 4, 1], "largest_force_eV_per_angstrom": 0.189, "relaxation_settled": false, "thickest_mixed_layer_angstrom": 0.0, "contact_atoms": 20, "contact_atoms_over_3.6_angstrom_from_the_semiconductors": 12, "structure_from_the_learned_potential": {"lattice_angstrom": [[7.553, 0.0, 0.0], [-3.777, 6.541, 0.0], [-1.296, -0.789, 40.406]], "species": ["Yb", "Yb", "Yb", "Yb", "O", "O", "O", "O", "O", "O", "O", "O", "O", "C", "C", "C", "C", "C", "C", "C", "C", "C", "C", "C", "C", "C", "C", "C", "C", "C", "C", "C", "C", "C", "C", "C", "C", "C", "C", "C", "C", "C", "C", "C", "C", "C", "C", "C", "C", "C", "C", "C", "C", "C", "C", "C", "C", "C", "C", "C", "C", "C", "C", "C", "C", "C", "C", "C", "C", "C", "C", "C", "C", "C", "C", "C", "C", "C", "C", "C", "C", "C", "C", "C", "C", "C", "C", "C", "C", "C", "C", "C", "C", "C", "C", "C", "C", "C", "C", "C", "C", "C", "C", "C", "C", "C", "C", "C", "C", "C", "C", "C", "C", "C", "C", "C", "C", "C", "C", "C", "C", "C", "C", "C", "C", "C", "C", "C", "C", "C", "C", "C", "C", "C", "C", "C", "C", "C", "C", "C", "C", "C", "C", "C", "C", "C", "C", "C", "C", "C", "C", "C", "C", "C", "C", "C", "C", "C", "C", "C", "C", "C", "C", "C", "C", "C", "C", "C", "C", "C", "C", "C", "C", "C", "C", "C", "C", "C", "C", "C", "C", "C", "C", "C", "C", "C", "C", "C", "C", "C", "C", "C", "C", "C", "C", "C", "C", "C", "C", "C", "C", "C", "C", "C", "C", "C", "C", "C", "C", "C", "C", "O", "O", "O", "O", "O", "O", "O", "O", "O", "Yb", "Yb", "Yb", "Yb", "Yb", "Yb", "Yb", "Yb", "Yb", "Yb", "Yb", "Yb", "Yb", "Yb", "Yb", "Yb"], "cartesian_positions_angstrom": [[2.973, 1.704, -13.485], [-2.515, 5.296, -13.481], [-0.443, 1.707, -13.482], [1.264, 5.081, -13.48], [-1.244, 6.53, -12.003], [3.763, 6.527, -12.004], [1.262, 2.206, -12.008], [-0.071, 4.318, -11.957], [2.597, 4.32, -11.959], [5.04, 0.085, -11.962], [5.039, 4.216, -11.763], [3.9, 2.251, -11.763], [6.168, 2.254, -11.767], [2.52, -0.001, -10.613], [1.262, 2.184, -10.617], [7.55, -0.002, -10.615], [-0.016, 4.347, -10.598], [2.544, 4.349, -10.601], [5.038, 0.018, -10.601], [5.037, 4.33, -10.469], [3.804, 2.194, -10.467], [6.273, 2.194, -10.473], [1.258, 0.728, -10.078], [1.264, 5.084, -10.068], [-1.249, 5.091, -10.015], [3.772, 5.092, -10.014], [0.011, 2.909, -10.016], [3.779, 0.716, -10.013], [2.512, 2.911, -10.015], [6.294, 0.72, -10.019], [5.039, 2.905, -9.879], [1.256, 0.728, -8.518], [1.263, 5.09, -8.51], [-1.249, 5.096, -8.484], [3.773, 5.096, -8.487], [2.512, 2.909, -8.485], [3.778, 0.716, -8.484], [0.012, 2.912, -8.486], [6.299, 0.717, -8.491], [5.038, 2.907, -8.412], [-2.516, 5.821, -7.977], [2.516, 1.448, -7.982], [0.002, 1.454, -7.981], [0.008, 5.813, -7.966], [1.263, 3.64, -7.971], [2.517, 5.815, -7.969], [-1.249, 3.64, -7.944], [3.77, 3.641, -7.946], [5.039, 1.442, -7.949], [2.519, 1.454, -6.434], [0.0, 1.453, -6.434], [-2.516, 5.817, -6.431], [0.005, 5.814, -6.423], [2.515, 5.815, -6.426], [1.26, 3.637, -6.428], [-1.25, 3.641, -6.414], [5.037, 1.446, -6.419], [3.767, 3.638, -6.417], [-1.257, 2.181, -5.906], [2.52, 0.001, -5.913], [1.26, 2.179, -5.914], [7.554, 0.002, -5.912], [3.777, 2.181, -5.906], [1.26, 6.54, -5.902], [-2.519, 4.363, -5.908], [0.006, 4.363, -5.902], [2.514, 4.364, -5.902], [-1.253, 2.183, -4.367], [1.26, 2.176, -4.369], [-0.002, 4.363, -4.366], [-1.26, 6.535, -4.372], [3.776, 2.177, -4.368], [-3.777, 6.542, -4.37], [1.258, 6.541, -4.367], [-2.52, 4.356, -4.372], [2.515, 4.36, -4.366], [5.036, 2.904, -3.854], [3.777, 5.086, -3.854], [6.294, 0.729, -3.853], [0.006, 2.91, -3.851], [-1.264, 5.082, -3.852], [1.261, 0.724, -3.854], [2.518, 2.906, -3.853], [1.258, 5.087, -3.849], [3.772, 0.724, -3.854], [5.036, 2.907, -2.313], [3.777, 5.088, -2.313], [6.294, 0.727, -2.313], [0.0, 2.907, -2.313], [-1.259, 5.088, -2.313], [1.259, 0.727, -2.313], [2.518, 2.907, -2.313], [1.259, 5.088, -2.313], [3.777, 0.727, -2.313], [-1.259, 3.634, -1.799], [-2.518, 5.814, -1.799], [0.0, 1.454, -1.799], [1.259, 3.634, -1.799], [0.0, 5.814, -1.799], [2.518, 1.454, -1.799], [3.777, 3.634, -1.799], [2.518, 5.814, -1.799], [5.036, 1.454, -1.799], [-1.259, 3.634, -0.257], [-2.518, 5.814, -0.257], [0.0, 1.454, -0.257], [1.259, 3.634, -0.257], [0.0, 5.814, -0.257], [2.518, 1.454, -0.257], [3.777, 3.634, -0.257], [2.518, 5.814, -0.257], [5.036, 1.454, -0.257], [0.0, 4.361, 0.257], [-1.259, 6.541, 0.257], [1.259, 2.18, 0.257], [2.518, 4.361, 0.257], [1.259, 6.541, 0.257], [3.777, 2.18, 0.257], [5.036, 4.361, 0.257], [0.0, 0.0, 0.257], [-1.259, 2.18, 0.257], [0.0, 4.361, 1.799], [-1.259, 6.541, 1.799], [1.259, 2.18, 1.799], [2.518, 4.361, 1.799], [1.259, 6.541, 1.799], [3.777, 2.18, 1.799], [5.036, 4.361, 1.799], [0.0, 0.0, 1.799], [-1.259, 2.18, 1.799], [1.259, 5.088, 2.313], [3.777, 0.727, 2.313], [2.518, 2.907, 2.313], [3.777, 5.088, 2.313], [6.294, 0.727, 2.313], [5.036, 2.907, 2.313], [-1.259, 5.088, 2.313], [1.259, 0.727, 2.313], [0.0, 2.907, 2.313], [1.261, 5.087, 3.852], [3.777, 0.725, 3.851], [2.515, 2.91, 3.851], [3.775, 5.086, 3.853], [6.295, 0.727, 3.853], [5.037, 2.906, 3.851], [-1.26, 5.086, 3.854], [1.256, 0.721, 3.856], [-0.005, 2.906, 3.856], [-1.262, 3.634, 4.37], [3.777, 3.631, 4.364], [1.256, 3.634, 4.364], [-0.0, 1.451, 4.37], [2.519, 5.815, 4.368], [0.0, 5.812, 4.364], [2.516, 1.454, 4.359], [5.036, 1.453, 4.365], [-2.521, 5.81, 4.369], [3.776, 3.632, 5.901], [-1.264, 3.633, 5.904], [1.262, 3.635, 5.9], [0.001, 5.815, 5.9], [5.036, 1.456, 5.901], [2.515, 1.454, 5.898], [2.518, 5.819, 5.91], [0.0, 1.452, 5.909], [-2.518, 5.817, 5.909], [2.52, 0.006, 6.416], [-0.002, 4.358, 6.403], [2.523, 4.361, 6.417], [5.034, 0.007, 6.419], [1.262, 2.182, 6.418], [5.028, 4.359, 6.419], [3.776, 6.542, 6.435], [6.29, 2.178, 6.421], [3.776, 2.18, 6.415], [-0.002, 4.357, 7.926], [2.518, 0.013, 7.955], [2.523, 4.359, 7.958], [5.035, 0.011, 7.958], [5.029, 4.356, 7.96], [1.266, 2.178, 7.958], [3.773, 2.178, 7.959], [6.286, 2.179, 7.961], [3.773, 6.534, 7.989], [1.26, 5.094, 8.436], [-1.264, 5.096, 8.438], [-0.001, 2.897, 8.442], [3.777, 0.736, 8.492], [2.527, 2.904, 8.491], [3.776, 5.077, 8.507], [5.022, 2.9, 8.489], [1.258, 0.728, 8.495], [6.29, 0.729, 8.498], [1.264, 5.088, 9.929], [-1.269, 5.09, 9.931], [0.003, 2.899, 9.937], [2.517, 2.903, 10.039], [3.779, 0.734, 10.037], [5.029, 2.902, 10.034], [3.779, 5.077, 10.056], [1.264, 0.73, 10.048], [6.289, 0.727, 10.05], [-0.001, 5.779, 10.46], [-1.232, 3.648, 10.465], [1.229, 3.653, 10.477], [2.5, 5.801, 10.572], [-0.003, 1.471, 10.578], [-2.501, 5.805, 10.578], [2.515, 1.448, 10.618], [3.776, 3.632, 10.617], [5.042, 1.45, 10.616], [0.0, 5.664, 11.756], [-1.139, 3.703, 11.763], [1.126, 3.708, 11.773], [2.423, 5.766, 11.926], [-0.008, 1.553, 11.935], [-2.43, 5.762, 11.931], [2.503, 1.44, 12.012], [5.045, 1.437, 12.009], [3.771, 3.644, 12.013], [3.775, 6.528, 13.447], [3.779, 0.199, 13.482], [2.066, 3.151, 13.488], [5.485, 3.147, 13.485], [1.887, 1.072, 16.886], [-0.003, 4.343, 16.847], [5.661, 1.073, 16.885], [3.774, 4.34, 16.884], [-0.015, 2.142, 20.195], [-1.902, 5.409, 20.195], [3.762, 2.139, 20.216], [1.871, 5.409, 20.193], [5.632, 3.216, 23.53], [3.741, 6.485, 23.504], [1.852, 3.216, 23.528], [-0.035, 6.483, 23.528]]}, "structure_relaxed_in_r2scan": {"lattice_angstrom": [[7.553, 0.0, 0.0], [-3.777, 6.541, 0.0], [-1.338, -0.732, 39.662]], "species": ["Yb", "Yb", "Yb", "Yb", "O", "O", "O", "O", "O", "O", "O", "O", "O", "C", "C", "C", "C", "C", "C", "C", "C", "C", "C", "C", "C", "C", "C", "C", "C", "C", "C", "C", "C", "C", "C", "C", "C", "C", "C", "C", "C", "C", "C", "C", "C", "C", "C", "C", "C", "C", "C", "C", "C", "C", "C", "C", "C", "C", "C", "C", "C", "C", "C", "C", "C", "C", "C", "C", "C", "C", "C", "C", "C", "C", "C", "C", "C", "C", "C", "C", "C", "C", "C", "C", "C", "C", "C", "C", "C", "C", "C", "C", "C", "C", "C", "C", "C", "C", "C", "C", "C", "C", "C", "C", "C", "C", "C", "C", "C", "C", "C", "C", "C", "C", "C", "C", "C", "C", "C", "C", "C", "C", "C", "C", "C", "C", "C", "C", "C", "C", "C", "C", "C", "C", "C", "C", "C", "C", "C", "C", "C", "C", "C", "C", "C", "C", "C", "C", "C", "C", "C", "C", "C", "C", "C", "C", "C", "C", "C", "C", "C", "C", "C", "C", "C", "C", "C", "C", "C", "C", "C", "C", "C", "C", "C", "C", "C", "C", "C", "C", "C", "C", "C", "C", "C", "C", "C", "C", "C", "C", "C", "C", "C", "C", "C", "C", "C", "C", "C", "C", "C", "C", "C", "C", "C", "C", "C", "C", "C", "C", "C", "O", "O", "O", "O", "O", "O", "O", "O", "O", "Yb", "Yb", "Yb", "Yb", "Yb", "Yb", "Yb", "Yb", "Yb", "Yb", "Yb", "Yb", "Yb", "Yb", "Yb", "Yb"], "cartesian_positions_angstrom": [[2.888, 1.705, -13.367], [-2.532, 5.39, -13.367], [-0.389, 1.713, -13.364], [1.255, 5.108, -13.342], [-1.242, 6.541, -12.012], [3.751, 6.552, -12.006], [1.249, 2.198, -11.995], [-0.045, 4.329, -11.962], [2.566, 4.33, -11.969], [5.035, 0.058, -11.949], [5.042, 4.246, -11.817], [3.881, 2.223, -11.806], [6.184, 2.229, -11.797], [2.523, -0.001, -10.607], [1.259, 2.183, -10.599], [7.551, 0.001, -10.605], [-0.012, 4.347, -10.595], [2.538, 4.347, -10.599], [5.038, 0.018, -10.587], [5.041, 4.335, -10.497], [3.804, 2.186, -10.489], [6.273, 2.188, -10.483], [1.262, 0.726, -10.072], [1.262, 5.085, -10.058], [-1.249, 5.09, -10.027], [3.774, 5.09, -10.028], [0.007, 2.908, -10.019], [3.778, 0.717, -10.017], [2.516, 2.907, -10.023], [6.298, 0.718, -10.016], [5.036, 2.908, -9.916], [1.259, 0.725, -8.51], [1.26, 5.084, -8.503], [-1.252, 5.093, -8.489], [3.77, 5.09, -8.489], [2.511, 2.908, -8.486], [3.776, 0.718, -8.483], [0.006, 2.91, -8.485], [6.295, 0.719, -8.483], [5.035, 2.909, -8.432], [-2.518, 5.816, -7.979], [2.514, 1.45, -7.977], [0.004, 1.451, -7.977], [0.004, 5.812, -7.968], [1.259, 3.634, -7.967], [2.516, 5.812, -7.969], [-1.251, 3.639, -7.952], [3.769, 3.637, -7.952], [5.036, 1.445, -7.95], [2.512, 1.454, -6.43], [0.0, 1.453, -6.43], [-2.52, 5.816, -6.431], [-0.0, 5.812, -6.425], [2.512, 5.812, -6.426], [1.257, 3.637, -6.424], [-1.256, 3.638, -6.419], [5.032, 1.448, -6.418], [3.77, 3.638, -6.419], [-1.26, 2.18, -5.912], [2.516, -0.0, -5.917], [1.256, 2.182, -5.912], [7.55, -0.001, -5.916], [3.772, 2.18, -5.911], [1.256, 6.538, -5.905], [-2.519, 4.363, -5.91], [0.0, 4.362, -5.905], [2.514, 4.362, -5.905], [-1.26, 2.179, -4.371], [1.257, 2.179, -4.368], [-0.001, 4.361, -4.365], [-1.263, 6.544, -4.373], [3.773, 2.18, -4.37], [-3.778, 6.543, -4.372], [1.257, 6.54, -4.365], [-2.52, 4.363, -4.368], [2.516, 4.361, -4.365], [5.034, 2.907, -3.856], [3.775, 5.09, -3.854], [6.293, 0.727, -3.855], [-0.003, 2.906, -3.855], [-1.261, 5.091, -3.855], [1.256, 0.726, -3.854], [2.515, 2.907, -3.854], [1.257, 5.087, -3.851], [3.774, 0.727, -3.855], [5.036, 2.907, -2.313], [3.777, 5.088, -2.313], [6.294, 0.727, -2.313], [0.0, 2.907, -2.313], [-1.259, 5.088, -2.313], [1.259, 0.727, -2.313], [2.518, 2.907, -2.313], [1.259, 5.088, -2.313], [3.777, 0.727, -2.313], [-1.259, 3.634, -1.799], [-2.518, 5.814, -1.799], [0.0, 1.454, -1.799], [1.259, 3.634, -1.799], [0.0, 5.814, -1.799], [2.518, 1.454, -1.799], [3.777, 3.634, -1.799], [2.518, 5.814, -1.799], [5.036, 1.454, -1.799], [-1.259, 3.634, -0.257], [-2.518, 5.814, -0.257], [0.0, 1.454, -0.257], [1.259, 3.634, -0.257], [0.0, 5.814, -0.257], [2.518, 1.454, -0.257], [3.777, 3.634, -0.257], [2.518, 5.814, -0.257], [5.036, 1.454, -0.257], [0.0, 4.361, 0.257], [-1.259, 6.541, 0.257], [1.259, 2.18, 0.257], [2.518, 4.361, 0.257], [1.259, 6.541, 0.257], [3.777, 2.18, 0.257], [5.036, 4.361, 0.257], [0.0, 0.0, 0.257], [-1.259, 2.18, 0.257], [0.0, 4.361, 1.799], [-1.259, 6.541, 1.799], [1.259, 2.18, 1.799], [2.518, 4.361, 1.799], [1.259, 6.541, 1.799], [3.777, 2.18, 1.799], [5.036, 4.361, 1.799], [0.0, 0.0, 1.799], [-1.259, 2.18, 1.799], [1.259, 5.088, 2.313], [3.777, 0.727, 2.313], [2.518, 2.907, 2.313], [3.777, 5.088, 2.313], [6.294, 0.727, 2.313], [5.036, 2.907, 2.313], [-1.259, 5.088, 2.313], [1.259, 0.727, 2.313], [0.0, 2.907, 2.313], [1.259, 5.087, 3.856], [3.777, 0.726, 3.853], [2.516, 2.909, 3.853], [3.776, 5.09, 3.856], [6.297, 0.726, 3.857], [5.038, 2.908, 3.854], [-1.256, 5.087, 3.856], [1.257, 0.726, 3.856], [0.001, 2.911, 3.856], [-1.26, 3.634, 4.373], [3.777, 3.634, 4.365], [1.26, 3.634, 4.372], [0.0, 1.457, 4.373], [2.517, 5.815, 4.374], [0.001, 5.816, 4.369], [2.517, 1.455, 4.365], [5.036, 1.454, 4.367], [-2.516, 5.814, 4.372], [3.776, 3.631, 5.907], [-1.265, 3.633, 5.915], [1.263, 3.633, 5.914], [-0.001, 5.819, 5.91], [5.033, 1.456, 5.909], [2.518, 1.456, 5.907], [2.518, 5.817, 5.919], [-0.001, 1.45, 5.918], [-2.519, 5.817, 5.918], [2.516, 0.007, 6.428], [-0.001, 4.362, 6.42], [2.524, 4.361, 6.428], [5.036, 0.007, 6.427], [1.261, 2.176, 6.427], [5.028, 4.362, 6.428], [3.776, 6.54, 6.439], [6.291, 2.176, 6.427], [3.776, 2.18, 6.428], [-0.002, 4.362, 7.95], [2.516, 0.004, 7.97], [2.521, 4.357, 7.97], [5.033, 0.005, 7.969], [5.028, 4.359, 7.97], [1.261, 2.175, 7.968], [3.775, 2.181, 7.972], [6.29, 2.175, 7.968], [3.776, 6.54, 7.992], [1.263, 5.09, 8.464], [-1.267, 5.09, 8.465], [-0.001, 2.901, 8.462], [3.775, 0.734, 8.499], [2.521, 2.901, 8.497], [3.775, 5.084, 8.507], [5.03, 2.902, 8.496], [1.261, 0.726, 8.506], [6.289, 0.726, 8.506], [1.26, 5.089, 9.97], [-1.263, 5.087, 9.971], [-0.003, 2.9, 9.965], [2.524, 2.901, 10.045], [3.774, 0.733, 10.049], [5.026, 2.901, 10.044], [3.774, 5.08, 10.062], [1.261, 0.727, 10.062], [6.288, 0.727, 10.061], [-0.003, 5.79, 10.505], [-1.242, 3.642, 10.5], [1.236, 3.642, 10.495], [2.502, 5.804, 10.593], [-0.002, 1.468, 10.589], [-2.505, 5.803, 10.592], [2.511, 1.451, 10.619], [3.774, 3.636, 10.616], [5.036, 1.451, 10.618], [0.007, 5.704, 11.822], [-1.16, 3.673, 11.815], [1.17, 3.676, 11.812], [2.468, 5.778, 11.957], [0.005, 1.514, 11.95], [-2.455, 5.775, 11.957], [2.513, 1.454, 12.022], [5.04, 1.453, 12.022], [3.775, 3.634, 12.016], [3.782, 6.546, 13.329], [3.777, 0.278, 13.391], [2.128, 3.141, 13.392], [5.423, 3.142, 13.39], [1.907, 1.065, 16.811], [0.008, 4.332, 16.729], [5.667, 1.065, 16.806], [3.788, 4.321, 16.813], [-0.042, 2.181, 19.878], [-1.922, 5.437, 19.883], [3.736, 2.169, 19.932], [1.837, 5.436, 19.877], [5.578, 3.302, 22.977], [3.677, 6.568, 22.909], [1.782, 3.3, 22.969], [-0.097, 6.553, 22.986]]}}, {"contact_face": "(111)", "contact_strains_percent": [4.6, 4.6], "area_angstrom2": 38.4, "formula": "C154O14Yb15", "electron_barrier_eV": 4.16, "hole_barrier_eV": 1.14, "k_mesh": [6, 6, 1], "largest_force_eV_per_angstrom": 0.158, "relaxation_settled": true, "thickest_mixed_layer_angstrom": 0.0, "contact_atoms": 15, "contact_atoms_over_3.6_angstrom_from_the_semiconductors": 9, "structure_from_the_learned_potential": {"lattice_angstrom": [[-1.259, 6.541, 0.0], [-5.035, -4.361, 0.0], [-1.587, -4.358, 40.31]], "species": ["Yb", "Yb", "Yb", "O", "O", "O", "O", "O", "O", "O", "C", "C", "C", "C", "C", "C", "C", "C", "C", "C", "C", "C", "C", "C", "C", "C", "C", "C", "C", "C", "C", "C", "C", "C", "C", "C", "C", "C", "C", "C", "C", "C", "C", "C", "C", "C", "C", "C", "C", "C", "C", "C", "C", "C", "C", "C", "C", "C", "C", "C", "C", "C", "C", "C", "C", "C", "C", "C", "C", "C", "C", "C", "C", "C", "C", "C", "C", "C", "C", "C", "C", "C", "C", "C", "C", "C", "C", "C", "C", "C", "C", "C", "C", "C", "C", "C", "C", "C", "C", "C", "C", "C", "C", "C", "C", "C", "C", "C", "C", "C", "C", "C", "C", "C", "C", "C", "C", "C", "C", "C", "C", "C", "C", "C", "C", "C", "C", "C", "C", "C", "C", "C", "C", "C", "C", "C", "C", "C", "C", "C", "C", "C", "C", "C", "C", "C", "C", "C", "C", "C", "C", "C", "C", "C", "C", "C", "C", "C", "C", "C", "C", "C", "C", "C", "O", "O", "O", "O", "O", "O", "O", "Yb", "Yb", "Yb", "Yb", "Yb", "Yb", "Yb", "Yb", "Yb", "Yb", "Yb", "Yb"], "cartesian_positions_angstrom": [[-3.328, 3.227, -13.438], [-1.17, 0.223, -13.435], [-4.642, -0.97, -13.438], [-1.259, 2.192, -12.087], [-3.689, -2.284, -11.955], [-2.454, 4.497, -11.926], [-2.678, -0.043, -11.923], [-6.159, 2.192, -11.83], [-3.792, 2.032, -11.818], [-5.125, 0.141, -11.787], [-1.26, 2.187, -10.652], [-3.752, -2.204, -10.581], [-2.503, 4.4, -10.57], [-2.558, -0.013, -10.568], [-6.267, 2.185, -10.518], [-3.776, 2.151, -10.511], [-5.054, 0.029, -10.487], [-1.271, 0.736, -10.06], [-5.036, -1.466, -10.053], [-2.503, 2.917, -10.05], [-2.518, -1.455, -10.021], [-5.026, 2.908, -9.971], [-1.268, 5.099, -9.949], [-3.776, 0.721, -9.946], [-1.268, 0.734, -8.502], [-5.036, -1.466, -8.497], [-2.504, 2.91, -8.496], [-2.52, -1.455, -8.486], [-5.028, 2.912, -8.462], [-1.267, 5.095, -8.452], [-3.773, 0.723, -8.451], [-5.041, -2.909, -7.965], [-2.512, 1.458, -7.958], [-3.768, 3.636, -7.964], [-1.267, -0.721, -7.961], [-3.778, -0.733, -7.959], [-1.255, 3.632, -7.962], [-5.034, 1.455, -7.94], [-5.036, -2.906, -6.422], [-1.257, 3.629, -6.421], [-3.778, -0.734, -6.42], [-3.771, 3.634, -6.424], [-1.264, -0.722, -6.422], [-2.514, 1.458, -6.418], [-5.037, 1.455, -6.412], [-3.774, -2.183, -5.905], [-5.035, -0.002, -5.906], [-2.517, 4.36, -5.909], [-1.256, 2.18, -5.902], [-5.037, -4.357, -5.905], [-2.519, 0.001, -5.906], [-3.776, 2.182, -5.906], [-5.036, -0.003, -4.365], [-3.776, -2.182, -4.364], [-2.517, 4.361, -4.366], [-2.519, 0.001, -4.365], [-3.776, 2.179, -4.366], [-1.258, 2.182, -4.362], [0.001, 0.001, -4.365], [-5.034, -1.455, -3.85], [-1.259, 5.088, -3.851], [-3.777, 0.725, -3.85], [-5.034, 2.908, -3.852], [-1.259, 0.727, -3.851], [-2.519, 2.906, -3.852], [-2.518, -1.453, -3.853], [-5.036, -1.454, -2.313], [-1.259, 5.088, -2.313], [-3.777, 0.727, -2.313], [-5.036, 2.907, -2.313], [-1.259, 0.727, -2.313], [-2.518, 2.907, -2.313], [-2.518, -1.454, -2.313], [-3.777, -0.727, -1.799], [-5.036, 1.454, -1.799], [-2.518, 1.454, -1.799], [-3.777, 3.634, -1.799], [-5.036, -2.907, -1.799], [-1.259, 3.634, -1.799], [-1.259, -0.727, -1.799], [-3.777, -0.727, -0.257], [-5.036, 1.454, -0.257], [-2.518, 1.454, -0.257], [-3.777, 3.634, -0.257], [-5.036, -2.907, -0.257], [-1.259, 3.634, -0.257], [-1.259, -0.727, -0.257], [-2.518, 0.0, 0.257], [-3.777, 2.18, 0.257], [-1.259, 2.18, 0.257], [-2.518, 4.361, 0.257], [-3.777, -2.18, 0.257], [-5.036, 0.0, 0.257], [-1.259, 6.541, 0.257], [-2.518, 0.0, 1.799], [-3.777, 2.18, 1.799], [-1.259, 2.18, 1.799], [-2.518, 4.361, 1.799], [-3.777, -2.18, 1.799], [-5.036, 0.0, 1.799], [-1.259, 6.541, 1.799], [-1.259, 0.727, 2.313], [-2.518, 2.907, 2.313], [-5.036, -1.454, 2.313], [-1.259, 5.088, 2.313], [-2.518, -1.454, 2.313], [-3.777, 0.727, 2.313], [-5.036, 2.907, 2.313], [-1.256, 0.724, 3.849], [-2.518, 2.908, 3.85], [-5.036, -1.453, 3.852], [-1.26, 5.088, 3.853], [-2.519, -1.452, 3.852], [-3.777, 0.725, 3.851], [-5.035, 2.907, 3.849], [-3.777, 3.635, 4.365], [-5.037, 1.453, 4.365], [-5.034, -2.908, 4.363], [-1.26, 3.632, 4.365], [-2.515, 1.451, 4.363], [-3.778, -0.726, 4.366], [-1.261, -0.726, 4.362], [-3.778, 3.638, 5.906], [-5.038, 1.453, 5.906], [-5.034, -2.91, 5.906], [-1.262, 3.63, 5.907], [-3.778, -0.726, 5.908], [-2.516, 1.452, 5.905], [-1.258, -0.726, 5.902], [-3.776, 2.182, 6.414], [-3.776, -2.175, 6.421], [-2.52, 4.364, 6.419], [-5.044, -0.002, 6.418], [-6.296, 2.177, 6.421], [-2.514, -0.003, 6.419], [-1.254, 2.173, 6.421], [-3.774, 2.182, 7.94], [-3.776, -2.17, 7.96], [-5.044, -0.004, 7.959], [-1.254, 2.174, 7.961], [-6.296, 2.176, 7.962], [-2.512, -0.005, 7.959], [-2.519, 4.365, 7.963], [-3.779, 0.723, 8.447], [-5.033, 2.916, 8.453], [-2.51, 2.904, 8.46], [-5.039, -1.455, 8.484], [-1.251, 0.717, 8.497], [-2.514, -1.445, 8.5], [-1.27, 5.084, 8.498], [-3.785, 0.725, 9.945], [-5.026, 2.92, 9.952], [-2.511, 2.9, 9.97], [-5.039, -1.454, 10.02], [-1.247, 0.716, 10.052], [-2.514, -1.44, 10.059], [-1.272, 5.086, 10.054], [-5.02, 1.484, 10.486], [-2.545, 1.438, 10.507], [-3.756, 3.614, 10.517], [-3.808, -0.698, 10.562], [-4.996, -2.901, 10.568], [-1.268, 3.605, 10.578], [-1.256, -0.724, 10.648], [-4.958, 1.596, 11.788], [-2.664, 1.39, 11.815], [-3.698, 3.517, 11.829], [-3.896, -0.609, 11.918], [-4.887, -2.898, 11.926], [-1.306, 3.504, 11.954], [-1.25, -0.727, 12.085], [-2.919, -1.783, 13.433], [-1.398, 1.594, 13.437], [-5.695, 0.633, 13.442], [-5.016, -1.311, 16.857], [-1.258, -0.584, 16.871], [-3.758, 2.318, 16.767], [-2.091, 3.737, 20.156], [-3.35, 0.14, 20.159], [-4.616, -3.518, 20.155], [-2.956, -2.074, 23.433], [-5.462, 0.825, 23.456], [-1.696, 1.562, 23.554]]}, "structure_relaxed_in_r2scan": {"lattice_angstrom": [[-1.259, 6.541, 0.0], [-5.035, -4.361, 0.0], [-1.324, -4.455, 39.369]], "species": ["Yb", "Yb", "Yb", "O", "O", "O", "O", "O", "O", "O", "C", "C", "C", "C", "C", "C", "C", "C", "C", "C", "C", "C", "C", "C", "C", "C", "C", "C", "C", "C", "C", "C", "C", "C", "C", "C", "C", "C", "C", "C", "C", "C", "C", "C", "C", "C", "C", "C", "C", "C", "C", "C", "C", "C", "C", "C", "C", "C", "C", "C", "C", "C", "C", "C", "C", "C", "C", "C", "C", "C", "C", "C", "C", "C", "C", "C", "C", "C", "C", "C", "C", "C", "C", "C", "C", "C", "C", "C", "C", "C", "C", "C", "C", "C", "C", "C", "C", "C", "C", "C", "C", "C", "C", "C", "C", "C", "C", "C", "C", "C", "C", "C", "C", "C", "C", "C", "C", "C", "C", "C", "C", "C", "C", "C", "C", "C", "C", "C", "C", "C", "C", "C", "C", "C", "C", "C", "C", "C", "C", "C", "C", "C", "C", "C", "C", "C", "C", "C", "C", "C", "C", "C", "C", "C", "C", "C", "C", "C", "C", "C", "C", "C", "C", "C", "O", "O", "O", "O", "O", "O", "O", "Yb", "Yb", "Yb", "Yb", "Yb", "Yb", "Yb", "Yb", "Yb", "Yb", "Yb", "Yb"], "cartesian_positions_angstrom": [[-3.451, 3.313, -13.337], [-1.252, 0.245, -13.336], [-4.822, -1.074, -13.353], [-1.264, 2.175, -12.063], [-3.738, -2.234, -11.972], [-2.479, 4.427, -11.942], [-2.633, -0.023, -11.91], [-6.227, 2.173, -11.878], [-3.8, 2.08, -11.856], [-5.076, 0.11, -11.832], [-1.262, 2.176, -10.635], [-3.764, -2.197, -10.586], [-2.506, 4.38, -10.576], [-2.548, -0.012, -10.559], [-6.278, 2.179, -10.543], [-3.777, 2.157, -10.528], [-5.045, 0.02, -10.512], [-1.268, 0.733, -10.05], [-5.038, -1.464, -10.053], [-2.508, 2.911, -10.049], [-2.522, -1.456, -10.03], [-5.033, 2.909, -10.001], [-1.266, 5.095, -9.982], [-3.779, 0.725, -9.967], [-1.264, 0.733, -8.497], [-5.04, -1.462, -8.497], [-2.51, 2.907, -8.497], [-2.52, -1.458, -8.49], [-5.034, 2.91, -8.476], [-1.265, 5.091, -8.467], [-3.777, 0.724, -8.46], [-5.038, -2.907, -7.968], [-2.516, 1.456, -7.964], [-3.772, 3.634, -7.969], [-1.265, -0.723, -7.968], [-3.779, -0.733, -7.965], [-1.259, 3.632, -7.968], [-5.038, 1.456, -7.952], [-5.038, -2.907, -6.425], [-1.258, 3.631, -6.426], [-3.779, -0.731, -6.424], [-3.774, 3.633, -6.426], [-1.262, -0.724, -6.426], [-2.516, 1.456, -6.424], [-5.038, 1.455, -6.419], [-3.776, -2.182, -5.911], [-5.037, -0.001, -5.909], [-2.517, 4.361, -5.913], [-1.259, 2.18, -5.907], [-5.037, -4.36, -5.908], [-2.519, 0.0, -5.911], [-3.776, 2.18, -5.909], [-5.036, -0.001, -4.368], [-3.776, -2.181, -4.369], [-2.518, 4.36, -4.37], [-2.519, -0.0, -4.369], [-3.778, 2.18, -4.368], [-1.259, 2.18, -4.367], [-0.001, 0.0, -4.368], [-5.035, -1.455, -3.854], [-1.26, 5.087, -3.855], [-3.777, 0.726, -3.854], [-5.036, 2.908, -3.854], [-1.259, 0.726, -3.854], [-2.518, 2.907, -3.854], [-2.517, -1.454, -3.855], [-5.036, -1.454, -2.313], [-1.259, 5.088, -2.313], [-3.777, 0.727, -2.313], [-5.036, 2.907, -2.313], [-1.259, 0.727, -2.313], [-2.518, 2.907, -2.313], [-2.518, -1.454, -2.313], [-3.777, -0.727, -1.799], [-5.036, 1.454, -1.799], [-2.518, 1.454, -1.799], [-3.777, 3.634, -1.799], [-5.036, -2.907, -1.799], [-1.259, 3.634, -1.799], [-1.259, -0.727, -1.799], [-3.777, -0.727, -0.257], [-5.036, 1.454, -0.257], [-2.518, 1.454, -0.257], [-3.777, 3.634, -0.257], [-5.036, -2.907, -0.257], [-1.259, 3.634, -0.257], [-1.259, -0.727, -0.257], [-2.518, 0.0, 0.257], [-3.777, 2.18, 0.257], [-1.259, 2.18, 0.257], [-2.518, 4.361, 0.257], [-3.777, -2.18, 0.257], [-5.036, 0.0, 0.257], [-1.259, 6.541, 0.257], [-2.518, 0.0, 1.799], [-3.777, 2.18, 1.799], [-1.259, 2.18, 1.799], [-2.518, 4.361, 1.799], [-3.777, -2.18, 1.799], [-5.036, 0.0, 1.799], [-1.259, 6.541, 1.799], [-1.259, 0.727, 2.313], [-2.518, 2.907, 2.313], [-5.036, -1.454, 2.313], [-1.259, 5.088, 2.313], [-2.518, -1.454, 2.313], [-3.777, 0.727, 2.313], [-5.036, 2.907, 2.313], [-1.258, 0.727, 3.854], [-2.518, 2.907, 3.855], [-5.036, -1.454, 3.855], [-1.259, 5.088, 3.855], [-2.519, -1.454, 3.854], [-3.776, 0.726, 3.855], [-5.036, 2.908, 3.855], [-3.776, 3.634, 4.368], [-5.034, 1.453, 4.369], [-5.034, -2.908, 4.37], [-1.258, 3.633, 4.369], [-2.516, 1.453, 4.368], [-3.777, -0.727, 4.37], [-1.259, -0.727, 4.368], [-3.777, 3.635, 5.909], [-5.036, 1.453, 5.911], [-5.035, -2.909, 5.913], [-1.261, 3.632, 5.912], [-3.777, -0.727, 5.913], [-2.517, 1.452, 5.91], [-1.258, -0.728, 5.909], [-3.775, 2.182, 6.422], [-3.776, -2.178, 6.427], [-2.518, 4.361, 6.425], [-5.04, -0.002, 6.426], [-6.294, 2.178, 6.428], [-2.514, -0.002, 6.425], [-1.257, 2.177, 6.427], [-3.776, 2.182, 7.956], [-3.779, -2.177, 7.969], [-5.043, -0.003, 7.967], [-1.257, 2.173, 7.97], [-6.295, 2.177, 7.97], [-2.514, -0.003, 7.964], [-2.519, 4.361, 7.967], [-3.778, 0.724, 8.46], [-5.036, 2.913, 8.475], [-2.512, 2.907, 8.478], [-5.041, -1.456, 8.493], [-1.252, 0.718, 8.499], [-2.516, -1.452, 8.493], [-1.268, 5.085, 8.497], [-3.78, 0.725, 9.964], [-5.034, 2.912, 9.996], [-2.513, 2.903, 10.006], [-5.043, -1.458, 10.037], [-1.252, 0.716, 10.052], [-2.517, -1.451, 10.039], [-1.269, 5.082, 10.051], [-5.023, 1.468, 10.519], [-2.538, 1.442, 10.525], [-3.769, 3.616, 10.548], [-3.799, -0.708, 10.549], [-5.018, -2.908, 10.595], [-1.265, 3.628, 10.592], [-1.275, -0.728, 10.626], [-4.952, 1.52, 11.841], [-2.603, 1.408, 11.851], [-3.738, 3.559, 11.886], [-3.834, -0.639, 11.892], [-4.972, -2.91, 11.977], [-1.265, 3.612, 11.982], [-1.297, -0.737, 12.04], [-3.033, -1.748, 13.336], [-1.432, 1.873, 13.34], [-5.98, 0.864, 13.358], [-5.204, -1.19, 16.728], [-1.405, -0.519, 16.66], [-3.91, 2.435, 16.577], [-2.176, 3.742, 19.742], [-3.394, 0.179, 19.714], [-4.615, -3.514, 19.697], [-2.916, -2.109, 22.709], [-5.406, 0.817, 22.688], [-1.628, 1.54, 22.835]]}}, {"contact_face": "(111)", "contact_strains_percent": [4.6, 4.6], "area_angstrom2": 38.4, "formula": "C154O14Yb15", "electron_barrier_eV": 4.15, "hole_barrier_eV": 1.15, "k_mesh": [6, 6, 1], "largest_force_eV_per_angstrom": 0.294, "relaxation_settled": true, "thickest_mixed_layer_angstrom": 0.0, "contact_atoms": 15, "contact_atoms_over_3.6_angstrom_from_the_semiconductors": 9, "structure_from_the_learned_potential": {"lattice_angstrom": [[-1.259, 6.541, 0.0], [-5.035, -4.361, 0.0], [0.06, -3.17, 40.348]], "species": ["Yb", "Yb", "Yb", "O", "O", "O", "O", "O", "O", "O", "C", "C", "C", "C", "C", "C", "C", "C", "C", "C", "C", "C", "C", "C", "C", "C", "C", "C", "C", "C", "C", "C", "C", "C", "C", "C", "C", "C", "C", "C", "C", "C", "C", "C", "C", "C", "C", "C", "C", "C", "C", "C", "C", "C", "C", "C", "C", "C", "C", "C", "C", "C", "C", "C", "C", "C", "C", "C", "C", "C", "C", "C", "C", "C", "C", "C", "C", "C", "C", "C", "C", "C", "C", "C", "C", "C", "C", "C", "C", "C", "C", "C", "C", "C", "C", "C", "C", "C", "C", "C", "C", "C", "C", "C", "C", "C", "C", "C", "C", "C", "C", "C", "C", "C", "C", "C", "C", "C", "C", "C", "C", "C", "C", "C", "C", "C", "C", "C", "C", "C", "C", "C", "C", "C", "C", "C", "C", "C", "C", "C", "C", "C", "C", "C", "C", "C", "C", "C", "C", "C", "C", "C", "C", "C", "C", "C", "C", "C", "C", "C", "C", "C", "C", "C", "O", "O", "O", "O", "O", "O", "O", "Yb", "Yb", "Yb", "Yb", "Yb", "Yb", "Yb", "Yb", "Yb", "Yb", "Yb", "Yb"], "cartesian_positions_angstrom": [[-2.126, 1.072, -13.44], [-4.682, 3.405, -13.444], [-1.184, 4.604, -13.433], [-0.0, 0.022, -12.078], [-3.702, 2.094, -11.96], [-1.198, 2.31, -11.926], [-2.681, 4.323, -11.918], [-4.909, 0.019, -11.83], [-2.527, -0.138, -11.816], [-3.862, -2.029, -11.784], [-0.002, 0.011, -10.649], [-3.755, 2.166, -10.583], [-1.248, 2.223, -10.568], [-2.559, 4.351, -10.564], [-5.01, 0.013, -10.515], [-2.516, -0.023, -10.507], [-3.795, -2.143, -10.484], [-1.274, 5.103, -10.053], [-5.038, 2.9, -10.051], [-1.244, 0.741, -10.045], [-2.52, 2.91, -10.019], [-3.767, 0.738, -9.971], [-5.046, -1.435, -9.947], [-2.518, -1.454, -9.941], [-5.04, 2.904, -8.496], [-1.268, 5.101, -8.499], [-1.246, 0.738, -8.492], [-2.522, 2.91, -8.486], [-3.77, 0.738, -8.461], [-5.044, -1.44, -8.451], [-2.516, -1.452, -8.448], [-5.033, -2.901, -7.958], [-1.256, -0.716, -7.957], [-5.041, 1.46, -7.964], [-3.779, 3.632, -7.956], [-1.269, 3.646, -7.959], [-2.51, 1.462, -7.961], [-3.776, -0.718, -7.938], [-5.034, -2.902, -6.419], [-3.78, 3.632, -6.419], [-1.256, -0.718, -6.417], [-1.266, 3.643, -6.42], [-2.512, 1.461, -6.422], [-5.039, 1.458, -6.42], [-3.778, -0.72, -6.412], [-1.258, 2.187, -5.907], [-2.521, 4.366, -5.904], [-3.776, 2.184, -5.907], [-3.776, -2.176, -5.902], [-5.038, 0.005, -5.906], [-2.518, 0.009, -5.905], [-5.036, -4.353, -5.902], [-3.773, 2.179, -4.366], [-1.259, 2.181, -4.367], [-3.775, -2.179, -4.361], [-2.517, 0.003, -4.366], [-5.037, 0.001, -4.366], [-2.521, 4.364, -4.362], [-6.295, 2.182, -4.361], [-5.038, -1.453, -3.852], [-1.259, 5.088, -3.85], [-3.777, 0.728, -3.851], [-5.032, 2.907, -3.851], [-1.261, 0.73, -3.849], [-2.516, 2.909, -3.852], [-2.517, -1.449, -3.849], [-5.036, -1.454, -2.313], [-1.259, 5.088, -2.313], [-3.777, 0.727, -2.313], [-5.036, 2.907, -2.313], [-1.259, 0.727, -2.313], [-2.518, 2.907, -2.313], [-2.518, -1.454, -2.313], [-3.777, -0.727, -1.799], [-5.036, 1.454, -1.799], [-2.518, 1.454, -1.799], [-3.777, 3.634, -1.799], [-5.036, -2.907, -1.799], [-1.259, 3.634, -1.799], [-1.259, -0.727, -1.799], [-3.777, -0.727, -0.257], [-5.036, 1.454, -0.257], [-2.518, 1.454, -0.257], [-3.777, 3.634, -0.257], [-5.036, -2.907, -0.257], [-1.259, 3.634, -0.257], [-1.259, -0.727, -0.257], [-2.518, 0.0, 0.257], [-3.777, 2.18, 0.257], [-1.259, 2.18, 0.257], [-2.518, 4.361, 0.257], [-3.777, -2.18, 0.257], [-5.036, 0.0, 0.257], [-1.259, 6.541, 0.257], [-2.518, 0.0, 1.799], [-3.777, 2.18, 1.799], [-1.259, 2.18, 1.799], [-2.518, 4.361, 1.799], [-3.777, -2.18, 1.799], [-5.036, 0.0, 1.799], [-1.259, 6.541, 1.799], [-1.259, 0.727, 2.313], [-2.518, 2.907, 2.313], [-5.036, -1.454, 2.313], [-1.259, 5.088, 2.313], [-2.518, -1.454, 2.313], [-3.777, 0.727, 2.313], [-5.036, 2.907, 2.313], [-1.262, 0.726, 3.85], [-2.522, 2.908, 3.849], [-5.038, -1.453, 3.851], [-1.262, 5.089, 3.85], [-2.52, -1.452, 3.851], [-3.78, 0.727, 3.85], [-5.039, 2.908, 3.852], [-1.262, 3.635, 4.363], [-5.037, 1.454, 4.365], [-3.78, -0.727, 4.365], [-1.26, -0.726, 4.366], [-3.78, 3.636, 4.366], [-2.521, 1.455, 4.365], [-5.04, -2.908, 4.367], [-1.26, 3.633, 5.904], [-3.78, -0.728, 5.906], [-2.517, 1.455, 5.905], [-1.258, -0.728, 5.905], [-5.035, 1.452, 5.906], [-5.04, -2.909, 5.908], [-3.779, 3.635, 5.909], [-2.519, -0.0, 6.413], [-6.291, 2.174, 6.421], [-2.516, 4.36, 6.422], [-1.261, 2.183, 6.422], [-5.039, -0.003, 6.422], [-3.775, 2.184, 6.421], [-3.786, -2.182, 6.423], [-2.519, -0.002, 7.939], [-6.286, 2.172, 7.959], [-1.261, 2.185, 7.96], [-5.04, -0.004, 7.963], [-3.774, 2.188, 7.961], [-2.515, 4.359, 7.964], [-3.787, -2.185, 7.963], [-1.251, 0.722, 8.448], [-3.778, 0.732, 8.457], [-2.527, -1.459, 8.458], [-5.034, 2.904, 8.486], [-2.514, 2.917, 8.5], [-5.048, -1.457, 8.501], [-1.251, 5.078, 8.502], [-1.252, 0.718, 9.944], [-3.776, 0.737, 9.959], [-2.533, -1.456, 9.958], [-5.034, 2.905, 10.023], [-5.052, -1.46, 10.057], [-2.517, 2.924, 10.055], [-1.247, 5.076, 10.059], [-2.493, 1.432, 10.495], [-1.292, -0.733, 10.498], [-3.772, -0.696, 10.511], [-5.046, -2.95, 10.567], [-3.804, 3.662, 10.578], [-5.001, 1.462, 10.577], [-1.262, 3.63, 10.656], [-2.404, 1.336, 11.798], [-1.419, -0.731, 11.802], [-3.733, -0.588, 11.822], [-5.093, -3.074, 11.921], [-3.869, 3.754, 11.946], [-4.893, 1.479, 11.949], [-1.263, 3.621, 12.096], [-4.417, -1.697, 13.434], [-1.443, 5.615, 13.44], [-3.112, 2.356, 13.438], [-0.908, 1.374, 16.845], [-4.678, 0.659, 16.857], [-3.427, 4.287, 16.855], [-2.592, -0.097, 20.167], [-1.333, 3.537, 20.175], [-5.109, 2.81, 20.188], [-4.282, -1.566, 23.485], [-3.02, 2.066, 23.509], [-1.766, 5.705, 23.506]]}, "structure_relaxed_in_r2scan": {"lattice_angstrom": [[-1.259, 6.541, 0.0], [-5.035, -4.361, 0.0], [-0.005, -3.029, 39.63]], "species": ["Yb", "Yb", "Yb", "O", "O", "O", "O", "O", "O", "O", "C", "C", "C", "C", "C", "C", "C", "C", "C", "C", "C", "C", "C", "C", "C", "C", "C", "C", "C", "C", "C", "C", "C", "C", "C", "C", "C", "C", "C", "C", "C", "C", "C", "C", "C", "C", "C", "C", "C", "C", "C", "C", "C", "C", "C", "C", "C", "C", "C", "C", "C", "C", "C", "C", "C", "C", "C", "C", "C", "C", "C", "C", "C", "C", "C", "C", "C", "C", "C", "C", "C", "C", "C", "C", "C", "C", "C", "C", "C", "C", "C", "C", "C", "C", "C", "C", "C", "C", "C", "C", "C", "C", "C", "C", "C", "C", "C", "C", "C", "C", "C", "C", "C", "C", "C", "C", "C", "C", "C", "C", "C", "C", "C", "C", "C", "C", "C", "C", "C", "C", "C", "C", "C", "C", "C", "C", "C", "C", "C", "C", "C", "C", "C", "C", "C", "C", "C", "C", "C", "C", "C", "C", "C", "C", "C", "C", "C", "C", "C", "C", "C", "C", "C", "C", "O", "O", "O", "O", "O", "O", "O", "Yb", "Yb", "Yb", "Yb", "Yb", "Yb", "Yb", "Yb", "Yb", "Yb", "Yb", "Yb"], "cartesian_positions_angstrom": [[-2.222, 1.129, -13.334], [-4.829, 3.3, -13.359], [-1.23, 4.595, -13.334], [-0.007, -0.008, -12.067], [-3.744, 2.121, -11.977], [-1.214, 2.248, -11.954], [-2.63, 4.336, -11.912], [-4.953, 0.011, -11.872], [-2.541, -0.111, -11.852], [-3.817, -2.061, -11.83], [-0.002, -0.001, -10.643], [-3.759, 2.165, -10.592], [-1.246, 2.198, -10.586], [-2.542, 4.357, -10.562], [-5.016, 0.001, -10.541], [-2.518, -0.024, -10.528], [-3.78, -2.158, -10.513], [-1.263, 5.1, -10.048], [-5.036, 2.9, -10.056], [-1.248, 0.728, -10.051], [-2.519, 2.906, -10.036], [-3.771, 0.732, -9.997], [-5.04, -1.448, -9.986], [-2.512, -1.454, -9.967], [-5.036, 2.901, -8.498], [-1.259, 5.096, -8.495], [-1.253, 0.729, -8.498], [-2.519, 2.905, -8.496], [-3.774, 0.734, -8.473], [-5.042, -1.451, -8.471], [-2.512, -1.453, -8.462], [-5.036, -2.91, -7.97], [-1.251, -0.722, -7.964], [-5.036, 1.458, -7.966], [-3.774, 3.63, -7.967], [-1.267, 3.638, -7.968], [-2.511, 1.458, -7.968], [-3.776, -0.725, -7.958], [-5.033, -2.908, -6.427], [-3.78, 3.635, -6.424], [-1.256, -0.72, -6.423], [-1.259, 3.642, -6.426], [-2.513, 1.455, -6.426], [-5.037, 1.459, -6.424], [-3.777, -0.724, -6.424], [-1.256, 2.184, -5.912], [-2.518, 4.364, -5.911], [-3.774, 2.182, -5.913], [-3.778, -2.178, -5.908], [-5.033, 0.005, -5.911], [-2.518, 0.002, -5.91], [-5.034, -4.359, -5.907], [-3.776, 2.184, -4.37], [-1.258, 2.184, -4.369], [-3.776, -2.18, -4.366], [-2.516, 0.003, -4.368], [-5.037, 0.003, -4.371], [-2.517, 4.363, -4.368], [-6.294, 2.183, -4.367], [-5.034, -1.451, -3.855], [-1.258, 5.09, -3.853], [-3.777, 0.729, -3.856], [-5.035, 2.907, -3.853], [-1.257, 0.729, -3.854], [-2.517, 2.909, -3.855], [-2.516, -1.451, -3.855], [-5.036, -1.454, -2.313], [-1.259, 5.088, -2.313], [-3.777, 0.727, -2.313], [-5.036, 2.907, -2.313], [-1.259, 0.727, -2.313], [-2.518, 2.907, -2.313], [-2.518, -1.454, -2.313], [-3.777, -0.727, -1.799], [-5.036, 1.454, -1.799], [-2.518, 1.454, -1.799], [-3.777, 3.634, -1.799], [-5.036, -2.907, -1.799], [-1.259, 3.634, -1.799], [-1.259, -0.727, -1.799], [-3.777, -0.727, -0.257], [-5.036, 1.454, -0.257], [-2.518, 1.454, -0.257], [-3.777, 3.634, -0.257], [-5.036, -2.907, -0.257], [-1.259, 3.634, -0.257], [-1.259, -0.727, -0.257], [-2.518, 0.0, 0.257], [-3.777, 2.18, 0.257], [-1.259, 2.18, 0.257], [-2.518, 4.361, 0.257], [-3.777, -2.18, 0.257], [-5.036, 0.0, 0.257], [-1.259, 6.541, 0.257], [-2.518, 0.0, 1.799], [-3.777, 2.18, 1.799], [-1.259, 2.18, 1.799], [-2.518, 4.361, 1.799], [-3.777, -2.18, 1.799], [-5.036, 0.0, 1.799], [-1.259, 6.541, 1.799], [-1.259, 0.727, 2.313], [-2.518, 2.907, 2.313], [-5.036, -1.454, 2.313], [-1.259, 5.088, 2.313], [-2.518, -1.454, 2.313], [-3.777, 0.727, 2.313], [-5.036, 2.907, 2.313], [-1.257, 0.731, 3.858], [-2.517, 2.91, 3.855], [-5.033, -1.452, 3.855], [-1.256, 5.089, 3.855], [-2.514, -1.452, 3.858], [-3.777, 0.728, 3.857], [-5.032, 2.91, 3.856], [-1.256, 3.635, 4.367], [-5.033, 1.457, 4.373], [-3.774, -0.727, 4.374], [-1.254, -0.724, 4.373], [-3.774, 3.635, 4.374], [-2.516, 1.457, 4.371], [-5.031, -2.905, 4.373], [-1.255, 3.636, 5.909], [-3.773, -0.725, 5.916], [-2.515, 1.456, 5.914], [-1.255, -0.725, 5.917], [-5.029, 1.456, 5.917], [-5.031, -2.906, 5.917], [-3.774, 3.638, 5.918], [-2.514, 0.002, 6.43], [-6.286, 2.178, 6.434], [-2.509, 4.362, 6.432], [-1.255, 2.186, 6.43], [-5.032, 0.0, 6.43], [-3.769, 2.187, 6.434], [-3.776, -2.178, 6.435], [-2.513, 0.001, 7.964], [-6.279, 2.178, 7.978], [-1.251, 2.184, 7.973], [-5.031, 0.001, 7.974], [-3.77, 2.188, 7.978], [-2.51, 4.357, 7.976], [-3.775, -2.186, 7.979], [-1.248, 0.725, 8.473], [-3.773, 0.734, 8.483], [-2.515, -1.457, 8.482], [-5.025, 2.906, 8.508], [-2.507, 2.914, 8.506], [-5.034, -1.45, 8.504], [-1.247, 5.081, 8.508], [-1.244, 0.726, 9.978], [-3.768, 0.731, 10.006], [-2.511, -1.455, 10.001], [-5.024, 2.902, 10.051], [-5.036, -1.456, 10.057], [-2.503, 2.916, 10.06], [-1.244, 5.078, 10.068], [-2.489, 1.441, 10.528], [-1.268, -0.719, 10.535], [-3.76, -0.707, 10.552], [-5.037, -2.931, 10.574], [-3.78, 3.656, 10.599], [-5.007, 1.459, 10.606], [-1.251, 3.627, 10.66], [-2.421, 1.371, 11.848], [-1.349, -0.701, 11.857], [-3.727, -0.634, 11.883], [-5.064, -3.003, 11.923], [-3.8, 3.712, 11.976], [-4.953, 1.464, 11.99], [-1.244, 3.601, 12.085], [-4.407, -1.751, 13.354], [-1.44, 5.426, 13.37], [-3.238, 2.293, 13.359], [-0.93, 1.358, 16.681], [-4.712, 0.669, 16.822], [-3.471, 4.24, 16.725], [-2.667, -0.114, 19.868], [-1.467, 3.538, 19.886], [-5.22, 2.813, 19.878], [-4.463, -1.519, 22.95], [-3.199, 2.14, 22.996], [-1.974, 5.738, 22.985]]}}], "run_times": ["structure search with the learned potential PET-MAD, 3 runs (183 to 236 atoms): 1,620 to 2,628 s each on 16 vCPUs (AMD EPYC).", "r²SCAN relaxation, 3 runs (183 to 236 atoms): 1,886 to 5,052 s each on 16 vCPUs (AMD EPYC, Intel Xeon).", "r²SCAN single point, 3 runs (183 to 236 atoms): 2,788 to 4,424 s each on 16 vCPUs (AMD EPYC, Intel Xeon)."]}